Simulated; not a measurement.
{"formula": "Hf2V4Zn3C3", "space_group": "C2/c", "property": "Bader charges", "method": {"name": "r²SCAN, with Bader's analysis of the density", "program": "our DFT code", "known_error": "In our tests on over 100 crystals, our DFT code's and VASP's mean charges of an element differed by 0.01 e in the median, and by about 0.3 e at most, in perchlorates, where our DFT code's match a calculation with all the electrons."}, "notes": ["A Bader charge is not an oxidation state: in a salt it's usually smaller, and in an alloy it also counts how the atoms share the space.", "Our own script averages the atoms' charges, and gives any maximum of the density on a bond between two like atoms of a non-metal or metalloid to those atoms.", "Electrons between the atoms, as in an electride, count as an atom's unless the density has a maximum there.", "The values leave out spin–orbit coupling."], "caution": "The crystal's structure or ground state is in some doubt; see the notes after the results.", "values": {"mean_charges_e": {"Hf": 1.66, "V": 1.15, "Zn": -0.73, "C": -1.92}, "mean_basin_volumes_Å3": {"Hf": 14.0, "V": 9.8, "Zn": 17.2, "C": 11.3}}, "structure": {"cell": {"a": 9.023, "b": 5.202, "c": 13.388, "beta": 103.2}, "sites": [["Hf", "8f", 0.0418, 0.0802, 0.8876], ["V", "8f", 0.1096, 0.4076, 0.0772], ["V", "8f", 0.2282, 0.4211, 0.4228], ["Zn", "4e", 0, 0.4336, 0.25], ["Zn", "8f", 0.2425, 0.1577, 0.2519], ["C", "4c", 0.25, 0.25, 0], ["C", "8f", 0.0851, 0.2553, 0.4999]], "relaxed_in": "r²SCAN", "starting_structure": "a calculated one from the Open Quantum Materials Database"}, "ground_state": {"method": "r²SCAN", "program": "our DFT code", "energy_above_hull_meV_per_atom": 0, "magnetic_order": "ferromagnetic", "kind_of_order_is_decided_in_this_method": false}, "notes_on_the_results": {"notes": ["The remaining notes are on the crystal's structure and ground state.", "The magnetic order is undecided, since the lowest states are too close to rank with confidence. DFT often gives a metal weak moments that the real one lacks, so this one's may not be real."]}, "run_times": {"this_property": ["Our DFT code, r²SCAN single point with Bader charges (24 atoms, 300 k-points, spin-polarised): 4.2 min on 16 vCPUs (Intel Xeon)."]}}